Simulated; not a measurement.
{"film": "amorphous InGaZnO₄ of low density (4.75 g/cm³)", "defect": "one N in place of an O", "series": "N atoms in place of O in amorphous InGaZnO₄ of low density (4.75 g/cm³), from site to site", "method": "Plane-wave PAW DFT in our DFT code, at the one k-point (¼, ¼, ¼) and at the film's own fixed lattice. r²SCAN found the structures, with the middle of a smooth cutoff at 330 eV in the searches and then at 540 eV. HSE06, DD-PBE0 and HISS are single points at those structures, at 510 eV. DD-PBE0 has 1/ε∞ = 0.337 of exact exchange, by the film's calculated ε∞, and HISS is a double range-separated hybrid. An even number of electrons was relaxed without spin, and then tested for a lower magnetic state in r²SCAN, but not in the hybrids. \"HSE06, relaxed\" is no single point, but has each structure converged again in HSE06. At each charge DFT relaxed starting structures about the site. Where a first round of those gave a form of the wanted sort, with an even number of electrons, a learned potential proposed more. The lowest form of that sort was taken, which needn't be the lowest in the cell. Where hops were searched, it then settled, step by step, into any lower minimum that it reaches with its charge kept, either over less than 0.2 eV or, if that minimum is no hop away, by a way no higher than its lowest hop. The film wasn't annealed about it. At −1 it's the ion N³⁻ at the chosen O's site, or within 2.5 Å of it. At 0 that N has one hole, and at +1 it's bonded to a neighbouring O, wherever the two then lie. A lone N with two holes, or one that is bonded to several O, wasn't searched. A single hole counts as trapped if two atoms have at least 0.45 of its spin in r²SCAN, by Hirshfeld's moments. r²SCAN tends to spread a hole, and to distort the film too little about it. It may find none where a hybrid would, and the hybrids' single points may bind one too weakly. That, or a missed form, would make the correlation energy U too low. A formation energy has the Fermi level at the same method's conduction edge, counts N from ½N₂ and O from ½O₂ at rest, and has Kumagai and Oba's correction for a charge's images. A level (q/q′) is the Fermi level at which those charges' lowest forms tie. Unless they say otherwise, levels are counted from the same method's conduction edge in the perfect cell, with its atoms at rest, so a positive one is in the band. The valence edge is that cell's highest filled level, and a level under it means that the holes would rather be in the band. Two charges' forms may lie at different places, and what is calculated from both then includes the energy of that move. The edges are from a 2×2×2 mesh through Γ. Electrons that spread over more than a quarter of the atoms are the band's, and give no value. Atoms' charges and spins, lengths and harmonic wavenumbers are r²SCAN's, the last with all but the defect's own atoms held. A free energy adds the ideal gases, those atoms' modes and an O₂'s spin states, less the chosen O's three modes for each O of the film that those atoms include or replace, and no other change in the film's vibrations or edges. To see whether the glass itself had relaxed, each of r²SCAN's forms was undone and relaxed, which can miss a gain. A form one hop away wasn't, and may include one. It's the end of a hop that was recorded, and others may end lower. In, Ga and Zn count as bonded to O, F or N within 2.65, 2.35 and 2.5 Å, and to Cl within 0.35 more. Two anions are bonded within 2.1 Å, or 2.3 with Cl. A metal's count of O leaves out an added O₂. Its bond to O is broken or made if it passes that length by 0.15 Å on both sides. Coordinates are in Å from the middle of the defect's anions, or from the O that has most of a lone hole, as are a form's distances to the chosen site and to other forms. The film's change leaves out any atom that is added or taken out, with its bonds.", "film's_making": "The film is modelled by 8 cubic, periodic and stoichiometric cells of 168 atoms, with no surface and no hydrogen of their own. A learned potential cooled each from a melt, at 10 K/ps from 1,900 to 700 K, in a swollen box that it then released, which left it less dense, with wider voids. r²SCAN relaxed the cells to zero pressure, though a cube keeps a shear stress of about 1 GPa, and aged them: it put a vacancy (neutral, and +2) or a proton at each O, or a hydride beside each metal atom, relaxed, undid that and relaxed again, and kept any form that was over 0.04 eV lower with no O–O or metal–metal bond. A wider search can still find lower ones. A sputtered or ALD film isn't made so, and its structure may differ.", "known_errors": "At 30 sites of ten such defects in three compositions, r²SCAN's search was repeated with up to twice the starts and other random shakes. Of their 55 forms, 51 kept their energy within 0.05 eV. The other four differed by 0.3 to 0.5 eV (20 to 35% of r²SCAN's mean gap), two each way, so a search can miss a lower form. In cells four times as large, relaxed again in r²SCAN at the lower cutoff and with no new search, 55 formation energies moved by 0.13 eV, and 39 levels by 0.12 (root mean squares; both about 9% of that gap). Those of charged added O, of two holes and of two trapped electrons moved by up to 0.5. At the same structures, 16 r²SCAN levels differed in VASP by 0.04 eV, and 47 formation energies by 0.08 (root mean squares; 3 and 6% of that gap). From each method's conduction edge, 27 two-electron levels of added O, and of N, F or Cl in an O's place, lay on average 0.60 eV higher in r²SCAN than in the RPA with G₀W₀'s edge, and 0.42 higher in HSE06 (20 and 14% of G₀W₀'s gap). DD-PBE0's and HISS's differed from the RPA's by 2 and 4% of it (root mean squares).", "lab_check": "No energy or level of this defect in an amorphous film was compared with a measurement, so those and their trends with composition are unchecked. In crystals, the enthalpies of making Zn₃N₂, GaN and InN from their metals' oxides and N₂, with O₂ given off, were compared with measured ones, at 298 K and with r²SCAN's harmonic modes. HSE06's were 8% too low (0.39 eV for each N; a root mean square), which misses our bar of 0.2 eV, DD-PBE0's 8%, r²SCAN's 6% and HISS's 3%. HSE06's changes between metals were off by 22% of the measured changes, within our bar of 50%. In crystalline ZnO, the (0/−1) level's depth under the conduction edge was compared with a measured optical threshold. HSE06's was 45% too shallow (0.95 eV), which misses our bar of 0.3 eV, r²SCAN's 72%, DD-PBE0's 30% and HISS's 27%, though a threshold can overstate a level's depth. There HSE06 puts most of the neutral form's hole on N, as is observed. The level's change between oxides is unchecked. HSE06's gap of amorphous InGaZnO₄ is 21% under measured ones, and DD-PBE0's and HISS's are 8 to 9% over.", "cell": {"atoms": "In24 Ga24 Zn24 O96", "side_Å": 13.77, "film's_density_g/cm³": 4.75}, "site": "cell 5, site 150 (In2Ga), an O that was chosen at random, apart from its cell's others", "that_O_in_the_perfect_film": {"its_metals_(and_how_many_O_each_has)": "Ga at 1.82 Å (4 O), In at 2.06 Å (5 O), In at 2.11 Å (5 O)", "Bader_charge_e": -1.29, "electron's_potential_energy_over_the_mean_at_O_eV": 0.25, "atoms_within_3.5_Å_of_it_xyz": "O 0.00 0.00 0.00; Ga -0.47 0.91 -1.50; In -0.46 -1.75 0.98; In 2.01 -0.41 -0.47; O 0.84 -0.01 -2.54; O 1.73 -1.84 1.10; O -1.20 -0.61 2.59; O -1.14 2.42 1.26; O 0.29 2.58 -1.44; O -2.24 0.92 -1.88; O 2.93 1.35 -0.17; Ga -1.51 1.18 2.63; O -1.59 -2.85 -0.42"}, "cell's_gap_eV": {"r²SCAN": 1.6, "HSE06": 2.72, "DD-PBE0": 4.27, "HISS": 3.61, "HSE06, relaxed": 2.77}, "calculated_static_permittivity_in_the_correction": 8.0, "charges": [{"charge": "+1", "starting_structures": "31", "it_is": "N bonded to an O", "bonds": ["O–N at 1.510 Å"], "its_anions": [{"atom": "O", "its_metals_(and_how_many_O_each_has)": "Zn at 2.09 Å (5 O), In at 2.15 Å (5 O)", "Bader_charge_e": -0.85}, {"atom": "N", "its_metals_(and_how_many_O_each_has)": "Ga at 1.89 Å (3 O), In at 2.16 Å (3 O), In at 2.26 Å (4 O)", "Bader_charge_e": -0.92}], "from_the_chosen_site_Å": 1.7, "film's_change": {"furthest_move": "Ga by 0.78 Å", "move_over_0.5_Å": "1 Ga, 3 Zn and 2 O", "bonds_broken": "1 In–O, 1 Ga–O and 2 Zn–O", "bonds_made": "1 Ga–O and 1 Zn–O"}, "atoms_within_3.5_Å_xyz": "O 0.00 -0.08 -0.75; N 0.00 0.08 0.75; Ga -1.01 1.67 0.80; In 2.08 -0.05 1.30; Zn 0.59 1.40 -2.10; In 1.33 -1.51 -1.67; In -0.62 -1.46 2.30; O 0.06 2.85 -0.15; O 2.58 -1.58 0.03; O -2.64 1.48 -0.01; O -2.00 -2.46 1.10; O 1.53 -1.40 2.77", "its_own_atoms'_wavenumbers_cm⁻¹": [796, 703, 495, 434, 309, 249], "formation_energy_eV": {"r²SCAN": 5.52, "HSE06": 5.73, "DD-PBE0": 6.52, "HISS": 6.41, "HSE06, relaxed": 5.74}, "of_which_the_images'_correction_in_r²SCAN_eV": 0.15, "to_add_for_a_free_energy_eV": {"against": "1 bar of N₂ and 0.2 bar of O₂"}}, {"charge": "0", "starting_structures": "7, of which 1 shared their charge with a band, or had no bond to hold it", "its_anions": [{"atom": "N", "its_metals_(and_how_many_O_each_has)": "Ga at 1.86 Å (3 O), In at 2.09 Å (4 O), In at 2.13 Å (4 O)", "Bader_charge_e": -1.14, "spin": 0.78}], "atoms_with_at_least_0.1_of_the_hole's_spin": [{"atom": "N", "its_metals_(and_how_many_O_each_has)": "Ga at 1.86 Å (3 O), In at 2.09 Å (4 O), In at 2.13 Å (4 O)", "Bader_charge_e": -1.14, "spin": 0.78, "is_the_defect's_own_atom": true}], "from_the_chosen_site_Å": 0.12, "film's_change": {"furthest_move": "O by 0.10 Å"}, "atoms_within_3.5_Å_xyz": "N 0.00 0.00 0.00; Ga -0.44 1.04 -1.48; In -0.42 -1.73 1.08; In 2.09 -0.33 -0.30; O 0.82 0.06 -2.50; O 1.81 -1.80 1.23; O -1.06 2.42 1.33; O -1.12 -0.56 2.70; O 0.35 2.68 -1.37; O -2.21 1.04 -1.89; O -1.55 -2.84 -0.32; Ga -1.46 1.23 2.73; O 3.03 1.43 -0.09", "formation_energy_eV": {"r²SCAN": 4.75, "HSE06": 4.8, "DD-PBE0": 4.8, "HISS": 4.86, "HSE06, relaxed": 4.8}}, {"charge": "−1", "starting_structures": "25", "it_is": "a nitride ion", "its_anions": [{"atom": "N", "its_metals_(and_how_many_O_each_has)": "Ga at 1.86 Å (3 O), In at 2.11 Å (4 O), In at 2.19 Å (4 O), Ga at 2.22 Å (4 O)", "Bader_charge_e": -1.54}], "from_the_chosen_site_Å": 0.53, "film's_change": {"furthest_move": "Zn by 0.58 Å", "move_over_0.5_Å": "1 Zn and 1 Ga", "bonds_broken": "1 Zn–O"}, "atoms_within_3.5_Å_xyz": "N 0.00 0.00 0.00; Ga -0.40 0.70 -1.68; In -0.37 -1.99 0.61; In 1.99 -0.58 -0.70; Ga -1.05 0.83 1.77; O -0.86 2.45 0.73; O -1.20 -0.96 2.27; O 1.88 -2.11 0.78; O 0.79 -0.35 -2.81; O 0.51 2.28 -2.14; O -2.12 0.73 -2.30; O 3.12 1.11 -0.62", "its_own_atoms'_wavenumbers_cm⁻¹": [729, 483, 415], "highest_filled_Kohn–Sham_level,_where_it's_over_the_valence_edge_and_lies_at_the_defect,_from_the_conduction_edge_eV": {"r²SCAN": -0.89, "HSE06": -1.77, "DD-PBE0": -3.2, "HISS": -2.48, "HSE06, relaxed": -1.81}, "formation_energy_eV": {"r²SCAN": 4.55, "HSE06": 4.39, "DD-PBE0": 3.87, "HISS": 4.34, "HSE06, relaxed": 4.34}, "of_which_the_images'_correction_in_r²SCAN_eV": 0.16, "to_add_for_a_free_energy_eV": {"against": "1 bar of N₂ and 0.2 bar of O₂", "100 °C": -0.06}}], "between_the_charges'_forms_in_r²SCAN_Å": {"+1 and 0": 1.6, "+1 and −1": 2.2, "0 and −1": 0.6}, "levels_from_the_conduction_edge_eV": {"(+1/−1)": {"r²SCAN": -0.49, "HSE06": -0.67, "DD-PBE0": -1.33, "HISS": -1.03, "HSE06, relaxed": -0.7}, "(+1/0)": {"r²SCAN": -0.77, "HSE06": -0.93, "DD-PBE0": -1.72, "HISS": -1.54, "HSE06, relaxed": -0.94}, "(0/−1)": {"r²SCAN": -0.2, "HSE06": -0.4, "DD-PBE0": -0.93, "HISS": -0.52, "HSE06, relaxed": -0.46}}, "those_levels_over_the_valence_edge_eV": {"(+1/−1)": {"r²SCAN": 1.11, "HSE06": 2.05, "DD-PBE0": 2.94, "HISS": 2.58, "HSE06, relaxed": 2.07}, "(+1/0)": {"r²SCAN": 0.83, "HSE06": 1.79, "DD-PBE0": 2.55, "HISS": 2.07, "HSE06, relaxed": 1.83}, "(0/−1)": {"r²SCAN": 1.4, "HSE06": 2.31, "DD-PBE0": 3.34, "HISS": 3.09, "HSE06, relaxed": 2.31}}, "correlation_energy_U,_the_second_electron's_level_less_the_first's_eV": {"r²SCAN": 0.57, "HSE06": 0.52, "DD-PBE0": 0.79, "HISS": 1.02, "HSE06, relaxed": 0.48}, "stablest_of_these_charges_at_the_conduction_edge,_before_any_hop": {"r²SCAN": "−1", "HSE06": "−1", "DD-PBE0": "−1", "HISS": "−1", "HSE06, relaxed": "−1"}, "those_methods_agree_on_it": true, "formation_energy_of_this_site's_bare_vacancy,_before_any_settling_elsewhere,_by_charge_eV": {"+2": {"r²SCAN": 3.66, "HSE06": 3.87, "DD-PBE0": 5.17, "HISS": 4.7, "HSE06, relaxed": 3.93}, "0": {"r²SCAN": 3.46, "HSE06": 3.32, "DD-PBE0": 3.56, "HISS": 3.87, "HSE06, relaxed": 3.32}}, "energy_of_filling_it_from_½N₂,_with_electrons_at_the_conduction_edge_eV": {"from charge 0 to −1": {"r²SCAN": 1.09, "HSE06": 1.08, "DD-PBE0": 0.3, "HISS": 0.47, "HSE06, relaxed": 1.02}, "from charge +2 to −1": {"r²SCAN": 0.89, "HSE06": 0.53, "DD-PBE0": -1.3, "HISS": -0.36, "HSE06, relaxed": 0.41}}, "note_on_the_runs": "A run of rough relaxations has up to four, with the time of all and the steps of the longest.", "run_times": ["rough r²SCAN relaxations of a search, in our DFT code, 31 runs (168 atoms): 184 to 3,923 s each on 4 vCPUs (AMD EPYC, Intel Xeon).", "relaxations with a learned potential, and not DFT, 2 runs (168 atoms): 6 to 8 s each on one shared H100.", "r²SCAN relaxation and single point, in our DFT code, 4 runs (168 atoms): 319 to 889 s each on 8 vCPUs (AMD EPYC, Intel Xeon).", "single points in HSE06, DD-PBE0, HISS, with the search for lower states, in our DFT code, 3 runs (168 atoms): 43 to 133 s each on one H100.", "HSE06 relaxation and single point, in our DFT code, 3 runs (168 atoms): 26 to 58 s each on one H100.", "r²SCAN force constants by finite differences, in our DFT code, 3 runs (168 atoms): 212 to 930 s each on 8 vCPUs (AMD EPYC, Intel Xeon).", "the molecule N₂ in each method, with its modes, in our DFT code (2 atoms): 230 s on 8 vCPUs (AMD EPYC).", "the molecule O₂ in each method, in our DFT code (2 atoms): 75 s on one H200.", "rough r²SCAN relaxations of a search, in our DFT code (168 atoms): 52 s on 8 vCPUs (AMD EPYC).", "single points in HSE06, DD-PBE0, HISS, with the search for lower states, in our DFT code (168 atoms): 49 s on one H200.", "HSE06 relaxation and single point, in our DFT code (168 atoms): 31 s on one H200.", "single points in r²SCAN, HSE06, DD-PBE0, HISS, with the search for lower states, in our DFT code (168 atoms): 198 s on one H200.", "single points in HSE06, with the search for lower states, in our DFT code (168 atoms): 40 s on one H200."]}